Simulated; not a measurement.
{"formula": "ScTa6Sn6", "space_group": "P6/mmm", "property": "electric field gradients and quadrupole couplings", "method": {"name": "r²SCAN", "program": "dft", "known_error": "In our tests on 74 crystals, 83 quadrupole couplings of various elements lay typically 10% from the measured ones, and within 25% four times in five, though small ones can be far off."}, "notes": ["The gradients are for atoms at rest. Vzz is the tensor's principal value of largest size. A coupling is the size of eQVzz/h, for the isotope's tabulated quadrupole moment Q (Stone, IAEA, INDC(NDS)-0833, 2021). A site's number counts its element's sites in the structure's order.", "Spin–orbit coupling is left out, which can move the gradients at and beside Ta and Sn. In our tests it moved some heavy elements' by next to nothing, and Bi's in Bi₂Se₃ by over half."], "caution": "Some of these results are doubtful; see the notes after them.", "structure": {"cell": {"a": 5.726, "c": 9.583}, "sites": [["Sc", "1a", 0, 0, 0], ["Ta", "6i", 0.5, 0, 0.2486], ["Sn", "2c", "1/3", "2/3", 0], ["Sn", "2d", "1/3", "2/3", 0.5], ["Sn", "2e", 0, 0, 0.3171]], "relaxed_in": "r²SCAN", "starting_structure": "a guess, made by putting other elements into another crystal's structure, and relaxing or resizing it with learned potentials"}, "values": {"sites": {"Sc": {"Vzz_1e21_V_per_m2": -1.76, "asymmetry": 0.0, "Vzz_axis": "along c (towards a neighbouring Sn)", "isotope": "45Sc", "quadrupole_coupling_size_MHz": 9.34, "highest_NQR_line_MHz": 2.0}, "Ta": {"Vzz_1e21_V_per_m2": -33.7, "asymmetry": 0.86, "isotope": "181Ta", "quadrupole_coupling_size_MHz": 2583, "highest_NQR_line_MHz": 510}, "Sn1": {"Vzz_1e21_V_per_m2": -19.2, "asymmetry": 0.0}, "Sn2": {"Vzz_1e21_V_per_m2": -22.7, "asymmetry": 0.0}, "Sn3": {"Vzz_1e21_V_per_m2": 20.4, "asymmetry": 0.0}}}, "ground_state": {"method": "r²SCAN", "program": "dft", "energy_above_hull_meV_per_atom": 0, "magnetic_order": "none"}, "notes_on_the_results": {"notes": ["At Ta, Sn1, Sn2 and Sn3, a coarser mesh of k-points may change the gradient by up to a quarter, or by 0.04 × 10²¹ V/m² where it is small.", "Where the asymmetry is near 1, Vzz's sign and axis say little."]}, "run_times": {"this_property": ["r²SCAN single point with electric field gradients (13 atoms, 847 k-points): 13 s on 16 vCPUs (AMD EPYC).", "r²SCAN single point with electric field gradients (13 atoms, 486 k-points): 26 s on 4 vCPUs (AMD EPYC).", "Together these used 5.2 vCPU-minutes."]}}